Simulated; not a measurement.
{"formula": "Fe3Si", "space_group": "Immm", "property": "relaxed structure and formation energy", "method": {"name": "r²SCAN", "program": "dft", "known_error": "On magnetic metals in our tests, it missed measured formation enthalpies by 0.08 eV per atom and volumes by 2% on average. Its competing phases and elements may have used any of our builds. Put on one zero, their energies agreed within 0.13 meV per atom in nine of ten, but about one magnetic run in fifty ended in another state."}, "notes": ["A learned potential took the relaxation's first steps, and DFT finished it. No distortion of lower symmetry was looked for, except any that an order of spins or orbitals brings, so the crystal may be unstable against one.", "The hull is built from a list of measured and predicted phases of these elements, in the same method. Most of those were relaxed by a learned potential and then loosely by DFT, which in a few left the potential's cell as it was.", "In our tests the cohesive energies of 22 transition metals missed by 0.4 eV per atom on average, and a compound carries its elements' errors in proportion.", "The states at the Fermi level are averaged over about 0.1 eV.", "A label such as Fe1 counts that element's sites, in the structure's order.", "The formation energy is relative to ferromagnetic bcc Fe and diamond Si.", "r²SCAN puts the magnetic metals Cr, Fe and Co too low in energy beside many of their compounds, so one that has been made can seem unstable, most of all where that element is among its competing phases. In our tests, the formation energies of CoSb, Co₂P, Zr₂Co, HfCo₂, FeGe, FeSi and Cr₃Si lay about 0.1 to 0.2 eV per atom above measured ones, but those of Pt's alloys with Cr or Fe (CrPt₃, FePt, FePt₃ and Fe₃Pt) lay about as far below.", "r²SCAN can give a metal moments that are too large, or that the real one lacks, and can choose the wrong order."], "caution": "Some of these results are doubtful; see the notes after them.", "values": {"formation_energy_eV_per_atom": -0.184, "energy_above_hull_meV_per_atom": 33, "cohesive_energy_eV_per_atom": 4.85, "band_gap_eV": 0.0, "states_at_fermi_level_per_eV_per_atom": 0.51, "unenhanced_sommerfeld_coefficient_mJ_per_K2_per_mol_of_atoms": 1.2, "density_g_per_cm3": 7.09, "volume_Å3_per_atom": 11.46, "magnetic_order": "ferromagnetic", "kind_of_order_is_decided_in_this_method": true, "net_moment_μB_per_formula_unit": 7.27, "dimensions_of_bonding": 3, "is_polar": false, "nearest_neighbours_Å": {"Fe–Fe": 2.44, "Fe–Si": 2.46}, "neighbours": {"Fe1": "8 Fe (4 at 2.44 and 4 at 2.75 Å) and 4 Si at 2.48 Å", "Fe2": "8 Fe (2 at 2.44, 4 at 2.48 and 2 at 2.75 Å) and 4 Si (2 at 2.46 and 2 at 2.73 Å)", "Si": "12 Fe (4 at 2.46, 4 at 2.48 and 4 at 2.73 Å)"}, "shortest_distances_of_other_pairs_Å": {"Si–Si": 3.06}, "lowest_mixture_of_other_formulas": [{"formula": "Fe5Si", "space_group": "P-3m1", "share_of_atoms": 0.6, "formation_energy_eV_per_atom": -0.156, "structure_is_from": "Alexandria"}, {"formula": "Fe5Si3", "space_group": "P6_3/mcm", "share_of_atoms": 0.4, "formation_energy_eV_per_atom": -0.239, "structure_is_from": "the Materials Project"}], "energy_above_that_mixture_meV_per_atom": 5}, "measured": ["Measured on Fe3Si (Fm-3m): band gap 0 eV (metallic, no gap).", "Measured on Fe3Si (Fm-3m): density 7.24 g/cm³ (X-ray).", "Measured on Fe3Si (D0_3, Fm-3m): density 7.25 g/cm³ (from lattice parameters).", "Measured on Fe3Si (Fm-3m): density 7.181 g/cm³ (X-ray).", "Measured on Fe3Si (Fm-3m): formation enthalpy -93.8 kJ/mol (298 K).", "Measured on Fe3Si (Fm-3m): formation enthalpy -103.2 kJ/mol (298 K, calorimetry by Sommer).", "Measured on Fe3Si (Fm-3m): formation enthalpy -103 kJ/mol (at 298 K, by metal solution calorimetry).", "Measured on Fe3Si (D0_3, Fm-3m): saturation moment per atom 1.27 μB (6.5 K, bulk, prepared at 800 C).", "Measured on Fe3Si (Fm-3m): volume 11.24 Å³/atom (diffraction)."], "structure": {"cell": {"a": 3.056, "b": 3.916, "c": 7.661}, "sites": [["Fe", "2a", 0, 0, 0], ["Fe", "4j", 0.5, 0, 0.2482], ["Si", "2c", 0.5, 0.5, 0]], "relaxed_in": "r²SCAN", "before_relaxation": {"source": "a calculated one from the Alexandria database", "space_group": "Immm", "cell": {"a": 3.033, "b": 3.885, "c": 7.66}, "sites": [["Fe", "2a", 0, 0, 0], ["Fe", "4j", 0.5, 0, 0.2501], ["Si", "2c", 0.5, 0.5, 0]]}}, "notes_on_the_results": {"notes": ["The crystal lies 33 meV per atom above another structure of this formula, one from our own calculations in space group Pm-3n. That structure has a formation energy of −0.217 eV per atom and 11.7 Å³ per atom, and is listed with 8 atoms in its primitive cell. On its own mesh of k-points, that structure's gap is zero in r²SCAN.", "Another structure of this formula, a measured one (COD 9015475) in space group Fm-3m, lies 18 meV per atom below the crystal."]}, "run_times": {"relaxation_and_ground_state": ["The learned potential PET-OMat, first guess at the structure, which DFT may not use (4 atoms): 10 s on 4 vCPUs (Intel Xeon).", "r²SCAN single point, 9 runs: from 9 s (4 atoms, 960 k-points, light settings) to 47 s (8 atoms, 480 k-points, spin-polarised, light settings) on 4 vCPUs (Intel Xeon), summing to 3.3 min.", "r²SCAN single point, 8 runs (spin-polarised): from 6 s (8 atoms, 480 k-points, light settings) to 22 s (8 atoms, 1,080 k-points) on 16 vCPUs (Intel Xeon), summing to 1.8 min.", "r²SCAN relaxation, 4 runs (spin-polarised, 7 steps): from 13 s (4 atoms, 960 k-points) to 40 s (4 atoms, 4,320 k-points) on 16 vCPUs (Intel Xeon), summing to 81 s.", "r²SCAN single point with band energies (4 atoms, 4,320 k-points, bands at 656 k-points, spin-polarised): 15 s on 16 vCPUs (Intel Xeon).", "Together these used 68 vCPU-minutes."]}}